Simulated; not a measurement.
{"formula": "TlCuTcF6", "space_group": "P312", "property": "orbital make-up of the electronic states", "method": {"name": "r²SCAN, with Löwdin's projections of the states", "program": "our DFT code", "known_error": "In our tests on 61 crystals, our DFT code and VASP agreed within 0.05 eV on a centre and 1 point on a share nine times in ten, but another choice of orbitals often changes a share by 10 to 60% of itself, and typically moves a centre by 0.1 eV, or by 0.3 for an early metal's d and 0.7 for a metal's p."}, "notes": ["Our DFT code projects the states on free atoms' orbitals, made orthogonal by Löwdin's method, and our own script averages over energy, so counts and shares are approximate.", "A shell's centre is the mean energy of the middle 80% of its filled states, over all its element's atoms, and its marks are the means around their 10% and 90% points. Its count includes its share of the bonds, so a formally empty shell has one too.", "What a shell has below the lowest energy that is counted, as in the 2s bands of N, O and F, is left out, so its count can be short.", "Energies are from the valence-band top, and states are counted down to −12 eV, or −17 for Tl 6s. A shell may have gaps between its marks, so its centre is a mean and needn't be a level. Weight in a distant band can pull a mark far out, and the centre too.", "The shares of the highest filled and the lowest empty state are means over any states that are degenerate with them. Those within 0.3 eV can differ, since a flatter band nearby can outweigh that state.", "The rest of the states lies in shells that aren't named, such as most elements' outer s, or in no orbital, as between the atoms. Most metals' empty p shells aren't projected on, so their neighbours' counts and shares take in part of that weight.", "These states are calculated without spin–orbit coupling, which would split Tl 6p.", "The remaining notes are on the crystal's structure and ground state.", "r²SCAN can choose the wrong magnetic order, or give one to a crystal that really has none."], "caution": "The crystal's structure or ground state is in some doubt; see the notes after the results.", "values": {"filled_shells": {"Tl 6s": {"electrons_per_atom": 1.9, "centre_eV": -4.62, "lower_mark_eV": -7.7, "upper_mark_eV": -3.7}, "Tl 6p": {"electrons_per_atom": 0.3, "centre_eV": -6.64, "lower_mark_eV": -8.3, "upper_mark_eV": -3.3}, "Cu 3d": {"electrons_per_atom": 9.8, "centre_eV": -0.48, "lower_mark_eV": -1.2, "upper_mark_eV": 0.0}, "Tc 4d": {"electrons_per_atom": 4.6, "centre_eV": -5.19, "lower_mark_eV": -8.4, "upper_mark_eV": -2.1}, "F 2p": {"electrons_per_atom": 5.6, "centre_eV": -6.52, "lower_mark_eV": -8.2, "upper_mark_eV": -5.1}}, "shares_within_0.3_eV_of_the_valence_band_top_percent": {"Cu 3d": 89, "F 2p": 6, "Tc 4d": 3, "the rest": 1}, "shares_within_0.3_eV_of_the_conduction_band_bottom_percent": {"Tc 4d": 79, "F 2p": 15, "Cu 3d": 4, "Tl 6p": 1, "the rest": 2}, "shares_of_the_highest_filled_state_percent": {"Cu 3d": 88, "F 2p": 6, "Tc 4d": 5, "the rest": 1}, "shares_of_the_lowest_empty_state_percent": {"Tc 4d": 82, "F 2p": 11, "Tl 6p": 1, "the rest": 6}, "other_spins_edge_below_the_valence_band_top_eV": 0.22, "other_spins_edge_above_the_conduction_band_bottom_eV": 0.97, "top_and_bottom_have_opposite_spins": false}, "structure": {"cell": {"a": 5.596, "c": 5.865}, "sites": [["Tl", "1a", 0, 0, 0], ["Cu", "1d", "1/3", "2/3", 0.5], ["Tc", "1f", "2/3", "1/3", 0.5], ["F", "6l", 0.386, 0.0328, 0.6845]], "relaxed_in": "r²SCAN", "starting_structure": "a calculated one from the Alexandria database"}, "ground_state": {"method": "r²SCAN", "program": "our DFT code", "energy_above_hull_meV_per_atom": 98, "magnetic_order": "ferromagnetic", "kind_of_order_is_decided_in_this_method": false}, "notes_on_the_results": {"notes": ["The remaining notes are on the crystal's structure and ground state.", "The magnetic order is undecided, since the lowest states are too close to rank with confidence.", "Without a U, the gap in r²SCAN of a compound with moments on an open d shell can be several times too narrow."]}, "run_times": {"this_property": ["Our DFT code, r²SCAN single point with density of states (9 atoms, 180 k-points, 1,440-point k-mesh for the density of states, spin-polarised): 18 s on 16 vCPUs (AMD EPYC)."]}}